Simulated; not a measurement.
{"formula": "SrPt(SO4)2", "space_group": "C2/m", "property": "band gap under pressure", "method": {"name": "r²SCAN, from cells of slightly less and more volume with the shape and atoms relaxed, at 0 K", "program": "dft", "known_error": "In our tests of r²SCAN on nine mostly stiff crystals without moments, the gap's dE/d ln V was on average 1.0 eV from the measured one and its dE/dP 7 meV per GPa, though a soft crystal's error per GPa can be many times that."}, "notes": ["The slopes leave out spin–orbit coupling, which can change them.", "The remaining notes are on the crystal's structure and ground state.", "In our tests on compounds of Rh, Ir, Pd, Pt or Au with oxygen or a halogen, the gap in r²SCAN was typically 30 to 50% narrower than HSE06's, which may itself be too wide."], "caution": "Some of these results are doubtful; see the notes after them.", "structure": {"cell": {"a": 10.082, "b": 5.014, "c": 7.815, "beta": 118.44}, "sites": [["Sr", "2a", 0, 0, 0], ["Pt", "2c", 0, 0, 0.5], ["S", "4i", 0.3992, 0, 0.216], ["O", "4i", 0.2753, 0, 0.2596], ["O", "4i", 0.3577, 0, 0.0092], ["O", "8j", 0.0001, 0.2576, 0.6986]], "relaxed_in": "r²SCAN", "starting_structure": "a calculated one from the Alexandria database"}, "values": {"gap_slope_with_pressure_meV_per_GPa": -9.5, "gap_slope_with_log_volume_eV": 0.28, "least_direct_gap_slope_with_log_volume_eV": 0.26, "hydrostatic_bulk_modulus_GPa": 29.4}, "ground_state": {"method": "r²SCAN", "program": "dft", "energy_above_hull_meV_per_atom": 32, "band_gap_eV": 2.3, "band_gap_with_spin_orbit_eV": 2.22, "magnetic_order": "none"}, "notes_on_the_results": {"notes": ["With 2% less and more volume (steps of 0.02 in ln V), and the shape and atoms relaxed, the pressure changes by +0.61 and −0.56 GPa, which is a bulk modulus of 29.4 GPa. Each 1% of volume changes a by 0.73%, b by 0.01% and c by 0.34%, and the angles too.", "The r²SCAN gap changes by −6 meV when squeezed and by +5 meV when stretched, so dE/d ln V is 0.28 eV and dE/dP is −9.5 meV per GPa.", "The gap stays direct, so the least direct gap has nearly the same slope.", "In this method a strain lowers the structure's energy, so it is mechanically unstable, and these results are for it with its symmetry kept.", "A slope of under 1 eV in the volume is within the method's error, so even its sign is unsure."]}, "run_times": {"this_property": ["r²SCAN relaxation in a fixed cell, 7 runs (12 atoms, 240 k-points): from 10 s (4 steps) to 20 s (6 steps) on 16 vCPUs (AMD EPYC), summing to 1.7 min.", "r²SCAN single point with band energies, 3 runs (12 atoms, 60 k-points): from 10 s to 15 s (both of those: bands at 68 k-points) on 4 vCPUs (AMD EPYC), summing to 39 s.", "Together these used 29 vCPU-minutes."]}}